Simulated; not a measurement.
{"formula": "La2Rh3Al5", "space_group": "Ibam", "property": "electric field gradients and quadrupole couplings", "method": {"name": "r²SCAN", "program": "dft", "known_error": "In our tests on 74 crystals, 83 quadrupole couplings of various elements lay typically 10% from the measured ones, and within 25% four times in five, though small ones can be far off."}, "notes": ["The gradients are for atoms at rest. Vzz is the tensor's principal value of largest size. A coupling is the size of eQVzz/h, for the isotope's tabulated quadrupole moment Q (Stone, IAEA, INDC(NDS)-0833, 2021). A site's number counts its element's sites in the structure's order."], "caution": "Some of these results are doubtful; see the notes after them.", "values": {"sites": {"La": {"Vzz_1e21_V_per_m2": 3.47, "asymmetry": 0.95, "isotope": "139La", "quadrupole_coupling_size_MHz": 17.3, "highest_NQR_line_MHz": 3.34}, "Rh1": {"Vzz_1e21_V_per_m2": -3.91, "asymmetry": 0.43}, "Rh2": {"Vzz_1e21_V_per_m2": -6.89, "asymmetry": 0.88}, "Al1": {"Vzz_1e21_V_per_m2": -1.58, "asymmetry": 0.62, "Vzz_axis": "along b", "isotope": "27Al", "quadrupole_coupling_size_MHz": 5.61, "highest_NQR_line_MHz": 1.58}, "Al2": {"Vzz_1e21_V_per_m2": 1.83, "asymmetry": 0.95, "Vzz_axis": "at 68° to its shortest bond (to Rh)", "isotope": "27Al", "quadrupole_coupling_size_MHz": 6.5, "highest_NQR_line_MHz": 1.74}, "Al3": {"Vzz_1e21_V_per_m2": -2.55, "asymmetry": 0.89, "Vzz_axis": "at 36° to its shortest bond (to Rh)", "isotope": "27Al", "quadrupole_coupling_size_MHz": 9.05, "highest_NQR_line_MHz": 2.43}}}, "structure": {"cell": {"a": 10.36, "b": 12.795, "c": 5.774}, "sites": [["La", "8j", 0.2225, 0.3585, 0], ["Rh", "4a", 0, 0, 0.25], ["Rh", "8j", 0.0977, 0.6437, 0], ["Al", "4b", 0.5, 0, 0.25], ["Al", "8g", 0, 0.2082, 0.25], ["Al", "8j", 0.1642, 0.0872, 0]], "relaxed_in": "r²SCAN", "starting_structure": "a calculated one from the Alexandria database"}, "ground_state": {"method": "r²SCAN", "program": "dft", "energy_above_hull_meV_per_atom": 59, "magnetic_order": "none"}, "notes_on_the_results": {"notes": ["By Löwdin's projections, Al1's p orbital along the axis of Vzz holds 0.70 electrons, and the two across it 0.67 each on average; Al2's p orbital along the axis of Vzz holds 0.65 electrons, and the two across it 0.76 each on average; Al3's p orbital along the axis of Vzz holds 0.79 electrons, and the two across it 0.69 each on average. These counts move charge from anions to cations, so they compare only between sites with like neighbours, and to about 0.03 electron. In our tests an imbalance of under 0.2 electron followed the gradient poorly.", "At La, Rh1 and Rh2, a coarser mesh of k-points may change the gradient by up to a quarter, or by 0.04 × 10²¹ V/m² where it is small.", "Where the asymmetry is near 1, Vzz's sign and axis say little."]}, "run_times": {"this_property": ["r²SCAN single point with electric field gradients, 2 runs (20 atoms): 24 s (288 k-points) and 26 s (540 k-points) on 16 vCPUs.", "r²SCAN single point (20 atoms, 288 k-points): 21 s on 16 vCPUs (AMD EPYC).", "Together these used 19 vCPU-minutes."]}}